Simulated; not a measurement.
{"subject": "Diffusion of one Cu adatom on one layer of pseudomorphic Mo on Ru(0001)", "series": ["Adatoms on one layer of pseudomorphic Mo on Ru(0001), in which the adatom changes", "Cu adatoms on Ru(0001), with a pseudomorphic cap beneath them, in which the cap changes"], "substrate": "The cell has Mo₁₆Ru₄₈ and one adatom, in 10.79 × 10.79 Å at 60°, and is 21.9 Å high. It was cut from the hcp crystal (a = 2.697 Å in r²SCAN+rVV10, and r²SCAN+rVV10's c/a of 1.577), with close-packed rows along x, and its lowest 32 atoms are held. The added element's arrangement is a chosen model, begun on the sites that continue the metal's own stacking, and wasn't compared with others, such as mixed, clustered or misfitted ones. The clean slab was relaxed in each semilocal method, also from one random shake, which found nothing lower by over 0.02 eV. No other reconstruction was tried, whatever the real face does.", "method": {"r²SCAN+rVV10": "Plane-wave PAW in the DFT code, with a cutoff of 450 eV (the middle of a smooth one), 3 × 3 k-points centred on Γ, Gaussian smearing of 0.15 eV extrapolated to zero, and a dipole correction. Sites and saddles were run without spin, unless a test of each found a lower magnetic state. Each site and saddle is converged to 0.03 eV/Å on DFT's own forces, and each saddle's DFT curvature along its path is negative or nearly zero, unless a doubt says otherwise. Forces had an SCF tolerance of 1e-6 eV an atom, which is looser than the default. Each energy had the default, and the program's search for lower electronic states.", "PBEsol": "Converged in the same way at its own lattice constant (-0.2%), with a cutoff of 420 eV. Its points began at r²SCAN+rVV10's, and it had no search of its own for other sites or paths.", "RPBE": "Converged in the same way at its own lattice constant (+1.4%), with a cutoff of 420 eV. Its points began at r²SCAN+rVV10's, and it had no search of its own for other sites or paths.", "search": "The learned potential PET-MAD-S v1.6.0 and then PET-OMAD-S v1.0.0, corrected to this case's 13 r²SCAN+rVV10 points, proposed the structures. From 6 unlike places it found 2 sites and traced 2 paths between sites, and 5 exchanges with one surface atom, of which DFT followed the lowest if it came within about 0.6 eV of the hops. Every energy here is DFT's, but which sites a saddle joins, and the stability of each point in other directions, rest on that corrected potential. An exchange that DFT didn't follow can still end far below the adatom's lowest site.", "left_out": "The energies have no zero-point or thermal part, and no spin–orbit coupling. The cell is neutral, and the surface has no defects but those named."}, "known_errors": ["No measurement on a strained, capped, alloyed or partly covered metal was compared. Against 87 measured barriers on flat faces, mostly of metals, r²SCAN+rVV10's median error is 26% (0.08 eV), more often too high than too low, which misses our mark of 20%. Between cases that share an adatom or a substrate and differ by over 0.1 eV, it has the right order in 169 of 186 pairs, with a mean error of 47% of the mean difference. The measurements have errors too, and those of different laboratories sometimes differ severalfold. On the 67 that all three have, the median errors are 25% in r²SCAN+rVV10, 26% in PBEsol and 19% in RPBE.", "Against 26 measured adsorption energies of metal atoms, nearly all on metals, r²SCAN+rVV10's median error is 26% (0.53 eV; always guessing the measured median gives 15%), and it binds too strongly in 21. That misses our mark of 10%.", "A harder search from other starts, begun on another potential, was made for 24 random cases of this sort. It changed none of 31 barriers by over 0.03 eV, and 2 more had a value in only one of the searches. Rearranged structures are only met by chance, and it met one over 0.1 eV below the usual search's lowest in 1 of those cases. In one its lowest site was 1.6 eV (20%) higher.", "In 15 random cases on flat metals, two more layers with a finer k-mesh and more vacuum changed barriers by a mean of 0.01 eV (2% of their mean size) and at most 0.03 eV, and adsorption energies by a mean of 0.04 eV (1% or less of their mean size) and at most 0.14 eV. In 1 case the larger cell gave no barrier. In one more the two cells' lowest sites were unlike structures, 2.8 eV apart.", "In 11 random cases on flat metals, a wider cell changed barriers by a mean of 0.01 eV (3% of their mean size) and at most 0.07 eV, and adsorption energies by a mean of 0.04 eV (1% of their mean size) and at most 0.11 eV. In one more the two cells' lowest sites were unlike structures, 1.1 eV apart."], "meanings": "An adsorption energy is from the clean slab and the free atom, and is negative where the atom binds. A barrier for hopping is the highest saddle on the lowest route that was found from the adatom's lowest site to a copy of it, less that site's energy. A structure counts as rearranged, and not as a site, if an atom of the slab has left its place, or if the adatom lies over 2 Å below where it would touch the slab from above (by covalent radii).", "energies_eV": {"barrier for hopping, in the easiest direction": {"r²SCAN+rVV10": 0.078, "PBEsol": 0.09, "RPBE": 0.078}, "adsorption energy": {"r²SCAN+rVV10": -3.913, "PBEsol": -3.872, "RPBE": -3.074}}, "agreement_between_methods": ["The barrier for hopping spans 0.012 eV among these 3 methods, or 15% of their mean size.", "The adsorption energy spans 0.839 eV among these 3 methods, or 23% of their mean size.", "They agree on the sign of each energy that more than one of them gives."], "rates_per_second": {"about": "At 25, 100, 250 and 400 °C, for crossing one copy of that saddle from the site that its barrier counts from, by transition-state theory with no tunnelling or recrossing. Every method takes r²SCAN+rVV10's prefactors, which treat the adatom alone, on a held slab, as a quantum harmonic oscillator. The prefactors haven't been checked against measurements, and an error of 0.1 eV in a barrier changes a rate 49-fold at 25 °C and 5.6-fold at 400 °C.", "hopping, in the easiest direction": {"prefactor": "1.8e12, 1.8e12, 1.8e12, 1.8e12 (from vibrations of 2.3, 2.3 and 5.6 THz at the site, and 2.8 and 5.6 THz across the saddle)", "note": "The barrier is under 3 kT from 100 °C in r²SCAN+rVV10, PBEsol and RPBE. The motion is then no longer by separate hops, and the rate is only a scale.", "r²SCAN+rVV10": "8.7e10, 1.6e11, 3.2e11, 4.7e11", "PBEsol": "5.4e10, 1.1e11, 2.5e11, 3.8e11", "RPBE": "8.7e10, 1.6e11, 3.2e11, 4.7e11", "fastest_over_slowest": "1.6, 1.5, 1.3, 1.2"}}, "routes_in_r²SCAN+rVV10": {"barrier for hopping, in the easiest direction": "Routes of this height span the whole plane. On the corrected potential one of them has 2 moves, of 1.6 and 1.6 Å, and advances by (1.4, -2.3) Å."}, "sites_and_saddles_in_r²SCAN+rVV10": {"lowest site": {"place": "an hcp hollow (above an atom of the second layer)", "nearest_neighbours_A": "3 Mo at 2.56", "height_over_the_clean_slab's_outermost_atom_A": 2.02, "most_displaced_atom_of_the_slab": "Mo, by 0.03 Å", "adatom's_Bader_charge_e": -0.19, "adatom's_Hirshfeld_moment_muB": 0.0, "change_in_the_work_function_eV": -0.31, "atoms_around_the_adatom_A": "Cu 0.00 0.00 0.00; Mo 1.37 -0.79 -2.02; Mo -1.37 -0.79 -2.02; Mo 0.00 1.58 -2.02; Mo 0.00 -3.10 -2.00; Mo 2.68 1.55 -2.00; Mo -2.68 1.55 -2.00; Ru 0.00 0.00 -4.18"}, "saddle of the hop": {"energy_over_the_lowest_site_eV": 0.078, "place": "a bridge", "nearest_neighbours_A": "2 Mo at 2.51, 1 Mo at 2.88", "height_over_the_clean_slab's_outermost_atom_A": 2.04, "most_displaced_atom_of_the_slab": "Mo, by 0.10 Å", "adatom's_Bader_charge_e": -0.18, "adatom's_Hirshfeld_moment_muB": 0.0, "change_in_the_work_function_eV": -0.31, "adatom's_rough_share_of_the_motion_along_the_path": 0.98, "atoms_around_the_adatom_A": "Cu 0.00 0.00 0.00; Mo -0.55 -1.32 -2.06; Mo 0.86 1.14 -2.06; Mo -1.81 1.05 -1.98; Mo 2.11 -1.22 -1.98; Mo -3.23 -1.25 -2.04; Mo -0.53 3.43 -2.04"}, "other site 1": {"energy_over_the_lowest_site_eV": 0.062, "place": "an fcc hollow (above no atom of the second layer)", "nearest_neighbours_A": "3 Mo at 2.58", "height_over_the_clean_slab's_outermost_atom_A": 2.06, "most_displaced_atom_of_the_slab": "Mo, by 0.03 Å", "adatom's_Bader_charge_e": -0.18, "adatom's_Hirshfeld_moment_muB": 0.0, "change_in_the_work_function_eV": -0.32, "atoms_around_the_adatom_A": "Cu 0.00 0.00 0.00; Mo -1.36 0.78 -2.04; Mo 0.01 -1.58 -2.04; Mo 1.38 0.78 -2.04; Mo 0.01 3.09 -2.04; Mo -2.67 -1.55 -2.04; Mo 2.69 -1.55 -2.04"}}, "clean_surface": {"work_function_eV": {"r²SCAN+rVV10": 5.16, "PBEsol": 5.09, "RPBE": 4.75}, "top_layer's_d_band_centre_from_the_Fermi_level_eV": {"r²SCAN+rVV10": {"Mo": -0.0}}}, "free_atom": {"moment_muB": {"r²SCAN+rVV10": 1.0, "PBEsol": 1.0, "RPBE": 1.0}}, "run_times": ["r²SCAN+rVV10 relaxation of a bulk metal in the DFT code (2 atoms): 12 s on 8 vCPUs (AMD EPYC).", "r²SCAN+rVV10 relaxation of a clean slab (64 atoms): 335 s on 16 vCPUs (AMD EPYC).", "search for sites and paths on the learned potential PET-MAD-S v1.6.0 (65 atoms): 162 s on 8 vCPUs (Intel Xeon).", "r²SCAN+rVV10 single points that steer the search in the DFT code, 2 runs (65 atoms): 32 to 170 s each on 16 vCPUs (AMD EPYC, Intel Xeon).", "search for sites and paths on the learned potential PET-OMAD-S v1.0.0, corrected to the DFT points so far, 3 runs (65 atoms): 80 to 220 s each on 8 vCPUs (AMD EPYC, Intel Xeon).", "r²SCAN+rVV10 points that settle a minimum, and its search for lower states, in the DFT code, 2 runs (65 atoms): 564 to 591 s each on 16 vCPUs (AMD EPYC, Intel Xeon).", "r²SCAN+rVV10 points that settle a saddle, and its search for lower states, in the DFT code (65 atoms): 648 s on 16 vCPUs (AMD EPYC).", "r²SCAN+rVV10 single point of a clean slab, with the search for lower states, in the DFT code (64 atoms): 490 s on 16 vCPUs (AMD EPYC).", "r²SCAN+rVV10 states of a free atom in the DFT code (1 atoms): 31 s on 8 vCPUs (AMD EPYC).", "r²SCAN+rVV10 single points for the adatom's vibrations in the DFT code, 2 runs (65 atoms): 202 to 426 s each on 16 vCPUs (AMD EPYC).", "PBEsol relaxation of a bulk metal in the DFT code (2 atoms): 8 s on 8 vCPUs (AMD EPYC).", "PBEsol relaxation of a clean slab, 2 runs (64 atoms): 15 to 205 s each on 16 vCPUs (AMD EPYC).", "PBEsol single point of a clean slab, with the search for lower states, in the DFT code (64 atoms): 226 s on 16 vCPUs (AMD EPYC).", "PBEsol states of a free atom in the DFT code (1 atoms): 11 s on 8 vCPUs (AMD EPYC).", "PBEsol points that settle a minimum, and its search for lower states, in the DFT code, 2 runs (65 atoms): 187 to 245 s each on 16 vCPUs (AMD EPYC).", "PBEsol points that settle a saddle, and its search for lower states, in the DFT code (65 atoms): 191 s on 16 vCPUs (AMD EPYC).", "RPBE relaxation of a bulk metal in the DFT code (2 atoms): 8 s on 8 vCPUs (AMD EPYC).", "RPBE relaxation of a clean slab, 2 runs (64 atoms): 20 to 212 s each on 16 vCPUs (AMD EPYC).", "RPBE single point of a clean slab, with the search for lower states, in the DFT code (64 atoms): 190 s on 16 vCPUs (AMD EPYC).", "RPBE states of a free atom in the DFT code (1 atoms): 11 s on 8 vCPUs (AMD EPYC).", "RPBE points that settle a minimum, and its search for lower states, in the DFT code, 2 runs (65 atoms): 234 to 271 s each on 16 vCPUs (AMD EPYC).", "RPBE points that settle a saddle, and its search for lower states, in the DFT code (65 atoms): 262 s on 16 vCPUs (AMD EPYC)."]}